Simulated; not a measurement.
{"formula": "SrMg14FeO16", "space_group": "Pmmm", "property": "orbital make-up of the electronic states", "method": {"name": "r²SCAN+U (U = 2.5 eV on Fe), with Löwdin's projections of the states", "program": "our DFT code", "known_error": "In our tests on eleven compounds of Cr to Ni, VASP's U, which acts on other orbitals than our DFT code's, gave the d states 1 to 9 points more of the valence edge, in one made the lowest empty state another band's, and moved the d states' centre up by up to 0.4 eV and the anion's p down by up to 0.6 in the five where those were compared, while another choice of orbitals often changes a share by 10 to 60% of itself."}, "notes": ["Our DFT code projects the states on free atoms' orbitals, made orthogonal by Löwdin's method, and our own script averages over energy, so counts and shares are approximate.", "A shell's centre is the mean energy of the middle 80% of its filled states, over all its element's atoms, and its marks are the means around their 10% and 90% points. Its count includes its share of the bonds, so a formally empty shell has one too.", "What a shell has below the lowest energy that is counted, as in the 2s bands of N, O and F, is left out, so its count can be short.", "Energies are from the valence-band top, and states are counted down to −12 eV. A shell may have gaps between its marks, so its centre is a mean and needn't be a level. Weight in a distant band can pull a mark far out, and the centre too.", "The U lowers the filled states of the shell that it acts on and raises the empty ones, so these figures depend on its size.", "The shares of the highest filled and the lowest empty state are means over any states that are degenerate with them. Those within 0.3 eV can differ, since a flatter band nearby can outweigh that state.", "The empty d shell of Sr is projected on for the shares, and not for the counts.", "The d shell of Sr is wide enough to take in part of the neighbours' states, so its weight in the filled states can be too high.", "The remaining notes are on the crystal's structure and ground state.", "In our tests on oxides, the gap in r²SCAN with a U missed measured ones by 0.5 eV on average, and was about as often too wide as too narrow.", "r²SCAN+U can choose the wrong magnetic order, or give one to a crystal that really has none."], "caution": "Some of these results are doubtful; see the notes after them.", "values": {"filled_shells": {"Fe 3d": {"electrons_per_atom": 6.2, "centre_eV": -3.19, "lower_mark_eV": -6.2, "upper_mark_eV": -0.2}, "O 2p": {"electrons_per_atom": 5.5, "centre_eV": -4.03, "lower_mark_eV": -5.9, "upper_mark_eV": -2.7}}, "shares_within_0.3_eV_of_the_valence_band_top_percent": {"Fe 3d": 89, "O 2p": 10, "the rest": 1}, "shares_within_0.3_eV_of_the_conduction_band_bottom_percent": {"O 2p": 4, "Fe 3d": 1, "the rest": 95}, "shares_of_the_highest_filled_state_percent": {"Fe 3d": 88, "O 2p": 11, "the rest": 1}, "shares_of_the_lowest_empty_state_percent": {"Fe 3d": 1, "O 2p": 1, "the rest": 98}}, "structure": {"cell": {"a": 4.359, "b": 8.539, "c": 8.596}, "sites": [["Sr", "1a", 0, 0, 0], ["Mg", "1c", 0, 0, 0.5], ["Mg", "1g", 0, 0.5, 0.5], ["Mg", "2o", 0.5, 0.2597, 0], ["Mg", "2p", 0.5, 0.2519, 0.5], ["Mg", "2s", 0.5, 0, 0.26], ["Mg", "2t", 0.5, 0.5, 0.2507], ["Mg", "4u", 0, 0.2559, 0.2578], ["Fe", "1e", 0, 0.5, 0], ["O", "1b", 0.5, 0, 0], ["O", "1d", 0.5, 0, 0.5], ["O", "1f", 0.5, 0.5, 0], ["O", "1h", 0.5, 0.5, 0.5], ["O", "2m", 0, 0.2704, 0], ["O", "2n", 0, 0.2528, 0.5], ["O", "2q", 0, 0, 0.2717], ["O", "2r", 0, 0.5, 0.2621], ["O", "4v", 0.5, 0.2501, 0.2496]], "relaxed_in": "r²SCAN+U (U = 2.5 eV on Fe)", "starting_structure": "a calculated one from the Materials Project"}, "ground_state": {"method": "r²SCAN+U", "program": "our DFT code", "energy_above_hull_meV_per_atom": 110, "magnetic_order": "antiferromagnetic"}, "notes_on_the_results": {"notes": ["The rest of the states lies in shells that aren't named, such as most elements' outer s, or in no orbital, as between the atoms. At the conduction-band bottom it is so large that the named shells are a poor description. Most metals' empty p shells aren't projected on, so their neighbours' counts and shares take in part of that weight.", "The remaining notes are on the crystal's structure and ground state.", "The lowest calculated mixture of competing phases rests on the fitted energy of Fe, with which that metal's compounds are usually off by 0.1 eV for each of its atoms, and seldom by over 0.3. Alloys and other metal-rich compounds of Fe are left out in r²SCAN+U, and one of them might lower the mixture.", "The electrons with a U may settle in several states, and this is the lowest that a search found in this cell."]}, "run_times": {"this_property": ["Our DFT code, r²SCAN+U single point with density of states, 2 runs (64 atoms, 4×4×4 k-mesh, 8×8×8 k-mesh for the density of states, spin-polarised): 4.9 to 5.6 min each on 16 vCPUs (AMD EPYC).", "Of these, the runs added for the analysis of the shells (methods run: r²SCAN+U) used 90 vCPU-minutes.", "Of these, the runs added for the analysis of the band edges (methods run: r²SCAN+U) used 78 vCPU-minutes.", "A calculation may also rest on runs that weren't added for it."]}}